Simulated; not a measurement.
{"material": "amorphous SiO₂/largely crystalline HfO₂ with an oxide layer of 75% Be and 25% Tb", "family": "dipole layers between amorphous silica and largely crystalline hafnia", "design": {"dopant": "Be", "codopant": "Tb", "share": 25}, "added_cations_1e14_per_cm2": {"Be": 5.44, "Tb": 1.81}, "method": "Learned potentials made this structure. NEP89 quenched the two films, and PET-MAD relaxed them, and then, with every mass set to 25 u, melted the middle of the stack at 5000 K, held it at 3200 K for 4.5 ps, cooled it to 1400 K in 9 ps and then to 100 K, and relaxed it. r²SCAN in our DFT code at 500 eV (PAW, Γ point, dipole correction) then relaxed it for up to 12 steps, towards 0.12 eV/Å. Atoms tagged 0 stayed where the potentials put them, and those tagged 2 moved as one body. The undoped stacks' and crystalline oxides' values were calculated beforehand in our DFT code, with the same PAW files. A threshold shift is the vacuum step of a blank, which is the same stack with a layer of HfO₂, less this stack's. The learned potential is poor for open 4f shells, so it melted Y in place of Tb, and only the DFT relaxation tells the two apart. There Tb is trivalent, with its 4f electrons held in the core, so their levels are left out of the gap.", "check_against_measurements": "This method missed its check: for six elements, differences between mean shifts were 0.32 V off, where 0.25 was allowed and predicting no change gives 0.44. That supports a large change's direction, and not its size. The other quantities are unchecked. No measured shift was compared for Be. No measured shift was compared for Tb.", "limits": "There is no silicon channel, gate metal or fixed charge, and the layer was put at the interface by hand. The potentials have no explicit long-range electrostatics. PET-MAD's energies favour large dipoles more than r²SCAN's do, so it probably exaggerates differences between layers. The slab's free faces can set its gap. The melt's height is fixed by an assumed volume for each oxide, which the added thickness mostly repeats.", "note": "This is one small glass. Its step scatters from glass to glass by 0.6 to 1.2 V, depending on the layer, so only the mean of many is a prediction. A state's shares are as our DFT code divides it among the atoms, and another division would give other shares.", "caution": "Some of these results are doubtful; see the notes after them.", "zero_of_the_shifts": "The blank only adds HfO₂ to HfO₂, which should shift nothing, yet its vacuum step lies 0.26 ± 0.05 V from that of the stack with no layer, for an unknown cause. So the zero of these shifts is unsure by about that much, and those from the blank were mostly more negative than the measured ones. This layer's mean shift is negative from the blank and positive from the stack with no layer, so the calculation doesn't show which way it moves a threshold.", "threshold_shift_of_all_cells_V": {"mean": -0.131, "standard_error": 0.073, "cells": 128, "mean_from_the_stack_with_no_layer": 0.133}, "r2SCAN": {"vacuum_step_hafnia_less_silica_eV": -2.341, "slab_gap_eV": 3.895, "highest_filled_state_shares": {"O": 0.94, "Si": 0.02, "Hf": 0.02, "Be": 0.01, "Tb": 0.01}, "lowest_empty_state_shares": {"O": 0.39, "Si": 0.0, "Hf": 0.61, "Be": 0.0, "Tb": 0.0}, "threshold_shift_V": 0.664, "largest_force_left_eV_per_angstrom": 0.052, "dopants": {"Be": {"effective_coordination_number": 3.36, "oxygen_bond_angstrom": 1.606, "share_of_its_oxygens_on_Si": 0.29, "share_of_its_oxygens_on_Hf": 0.76}, "Tb": {"effective_coordination_number": 4.59, "oxygen_bond_angstrom": 2.233, "share_of_its_oxygens_on_Si": 0.4, "share_of_its_oxygens_on_Hf": 0.7}}, "Si_O_Si_bridges": 44, "oxygens_on_one_Si": 8, "O_O_bonds": 0}, "structure_from_the_learned_potentials": {"cell_angstrom": [10.5, 10.5, 28.0], "elements": "O O O O Si O O Si Si Si O O Si O O O O Si Si O O O O O Si Si O Si O O O O O Si Si Si O Si Si Si Si O O O O O O Si O O O O O O O O O O Si Si Si O O Si O O Si O O O Si O O O Hf O O Hf O O O Hf O O Hf O Hf Hf O O O O Hf Hf Hf O O O Hf Hf O O O O O O O Hf Hf Hf Hf O O Hf Hf O O O O Hf O O Hf Hf O Hf O Hf O O O Hf O O O O O O Hf O O O O O Be O Tb O O Be Tb O Be Be O O Be O Be O O", "tags": "01001011111001110110111010011010100000000111001001101010000100000110111021211212122221222112111221122222221111111222111112112112121212122222121111111111111111111", "positions_angstrom": [[6.782, 2.084, 7.462], [9.255, 8.535, 10.534], [2.41, 1.189, 8.26], [6.141, 0.869, 5.223], [1.132, 6.109, 12.084], [6.708, 7.78, 6.491], [4.726, 7.784, 11.801], [10.425, 0.812, 11.503], [10.24, 5.132, 9.769], [6.154, 10.349, 13.979], [6.061, 1.07, 15.069], [4.824, 8.987, 5.344], [7.979, 6.825, 6.909], [5.5, 2.566, 11.786], [4.718, 6.3, 9.538], [1.059, 5.801, 10.485], [10.348, 5.186, 8.144], [2.534, 0.368, 9.721], [8.342, 7.399, 9.823], [9.706, 1.882, 7.865], [1.374, 0.661, 10.818], [7.186, 6.758, 17.239], [8.936, 5.965, 10.225], [5.014, 4.557, 7.66], [5.341, 1.08, 11.18], [10.426, 5.354, 6.529], [1.465, 5.712, 6.077], [9.869, 3.625, 12.26], [2.257, 9.342, 9.226], [2.702, 5.34, 8.355], [9.938, 3.755, 10.6], [10.083, 3.88, 5.972], [10.454, 2.098, 12.463], [9.359, 0.531, 8.699], [7.016, 2.098, 5.85], [4.957, 0.007, 5.951], [5.346, 5.989, 5.401], [6.513, 0.741, 8.319], [1.21, 9.049, 7.983], [5.143, 7.518, 6.011], [9.977, 2.309, 6.318], [2.668, 8.374, 14.75], [9.935, 10.044, 12.518], [8.54, 3.641, 13.166], [9.336, 6.486, 6.034], [7.905, 10.429, 8.338], [3.88, 0.622, 10.598], [2.366, 6.455, 7.228], [0.948, 1.643, 5.984], [6.838, 7.425, 10.365], [6.241, 1.038, 9.854], [7.331, 5.355, 7.098], [0.564, 7.616, 12.31], [8.602, 1.874, 5.51], [3.989, 3.834, 10.163], [1.222, 7.476, 7.773], [6.362, 3.542, 5.449], [3.753, 7.246, 6.874], [2.174, 0.802, 6.664], [5.489, 6.706, 10.888], [5.979, 4.816, 6.379], [10.334, 9.829, 8.258], [5.356, 10.391, 7.548], [4.13, 4.898, 8.976], [1.809, 9.721, 6.635], [0.365, 4.84, 12.798], [4.629, 3.924, 11.697], [3.577, 0.885, 5.843], [9.38, 0.889, 10.273], [5.581, 5.271, 11.71], [9.655, 8.412, 12.11], [8.545, 7.534, 8.229], [7.604, 5.694, 20.951], [0.639, 2.01, 17.152], [2.352, 6.813, 21.248], [2.359, 7.034, 19.092], [3.593, 3.823, 12.892], [9.354, 1.561, 21.249], [0.281, 10.028, 17.776], [7.602, 8.22, 20.759], [10.454, 9.184, 14.964], [4.102, 4.229, 22.348], [4.094, 2.972, 20.764], [5.852, 8.185, 22.71], [2.352, 1.564, 21.249], [5.811, 7.015, 19.2], [5.854, 6.811, 21.242], [4.101, 9.478, 22.345], [2.355, 5.379, 22.777], [9.186, 1.061, 15.181], [2.59, 6.14, 12.807], [0.599, 8.219, 20.761], [7.443, 8.246, 18.625], [2.193, 0.648, 17.451], [4.17, 3.103, 18.695], [5.855, 5.377, 22.771], [0.6, 2.97, 20.766], [2.626, 4.298, 18.306], [5.823, 0.492, 17.354], [5.853, 1.562, 21.247], [9.353, 2.934, 22.719], [2.35, 8.186, 22.717], [5.852, 0.126, 22.774], [2.353, 0.128, 22.775], [4.102, 0.447, 20.955], [7.602, 2.969, 20.763], [5.9, 1.823, 19.104], [9.123, 5.7, 17.289], [7.571, 3.223, 18.574], [0.614, 3.371, 18.618], [4.152, 8.295, 18.55], [4.279, 6.638, 17.32], [9.364, 6.796, 15.63], [0.602, 9.475, 22.346], [7.603, 9.474, 22.344], [9.353, 0.124, 22.776], [7.622, 9.657, 14.278], [1.048, 7.489, 16.821], [4.387, 9.53, 16.835], [9.333, 0.768, 17.178], [9.381, 7.333, 18.883], [7.603, 0.445, 20.957], [2.387, 5.845, 16.95], [4.074, 7.428, 13.621], [9.352, 8.183, 22.714], [0.826, 8.325, 18.659], [0.494, 4.922, 17.261], [7.604, 4.228, 22.344], [4.094, 1.665, 17.277], [9.352, 5.377, 22.773], [4.932, 9.311, 14.316], [0.603, 4.226, 22.35], [2.309, 1.926, 19.162], [5.852, 2.937, 22.715], [2.518, 9.566, 18.718], [0.603, 0.443, 20.956], [0.605, 5.692, 20.957], [2.351, 2.936, 22.721], [9.355, 6.811, 21.244], [4.094, 8.222, 20.761], [9.291, 1.836, 19.011], [4.102, 5.696, 20.956], [8.538, 7.633, 12.902], [9.215, 4.398, 18.97], [1.514, 9.421, 14.931], [2.345, 0.087, 15.551], [7.447, 7.425, 14.69], [5.549, 6.515, 14.414], [5.969, 0.199, 12.396], [10.476, 7.817, 15.678], [7.729, 2.7, 14.911], [5.771, 4.394, 18.309], [5.716, 6.02, 17.882], [9.252, 10.165, 14.392], [2.761, 5.161, 15.219], [5.825, 9.548, 18.836], [3.66, 9.524, 15.4], [7.924, 9.744, 17.374], [2.87, 4.815, 13.744], [8.074, 4.158, 16.621], [7.457, 1.8, 17.12]]}, "structure_after_r2SCAN": {"cell_angstrom": [10.5, 10.5, 28.0], "elements": "O O O O Si O O Si Si Si O O Si O O O O Si Si O O O O O Si Si O Si O O O O O Si Si Si O Si Si Si Si O O O O O O Si O O O O O O O O O O Si Si Si O O Si O O Si O O O Si O O O Hf O O Hf O O O Hf O O Hf O Hf Hf O O O O Hf Hf Hf O O O Hf Hf O O O O O O O Hf Hf Hf Hf O O Hf Hf O O O O Hf O O Hf Hf O Hf O Hf O O O Hf O O O O O O Hf O O O O O Be O Tb O O Be Tb O Be Be O O Be O Be O O", "tags": "01001011111001110110111010011010100000000111001001101010000100000110111021211212122221222112111221122222221111111222111112112112121212122222121111111111111111111", "positions_angstrom": [[6.782, 2.084, 7.462], [9.299, 8.524, 10.487], [2.41, 1.189, 8.26], [6.141, 0.869, 5.223], [1.086, 6.188, 12.047], [6.708, 7.78, 6.491], [4.706, 7.83, 11.734], [10.422, 0.859, 11.468], [10.222, 5.172, 9.745], [6.14, 10.454, 13.884], [5.981, 1.192, 14.941], [4.824, 8.987, 5.344], [7.979, 6.825, 6.909], [5.516, 2.62, 11.791], [4.72, 6.309, 9.512], [0.99, 5.94, 10.45], [10.348, 5.186, 8.144], [2.53, 0.373, 9.704], [8.341, 7.399, 9.814], [9.706, 1.882, 7.865], [1.366, 0.651, 10.805], [7.098, 7.059, 17.041], [8.879, 5.938, 10.216], [5.014, 4.557, 7.66], [5.322, 1.154, 11.134], [10.426, 5.354, 6.529], [1.465, 5.712, 6.077], [9.913, 3.661, 12.184], [2.265, 9.342, 9.224], [2.702, 5.34, 8.355], [10.028, 3.767, 10.54], [10.083, 3.88, 5.972], [10.494, 2.143, 12.432], [9.359, 0.531, 8.699], [7.016, 2.098, 5.85], [4.957, 0.007, 5.951], [5.346, 5.989, 5.401], [6.513, 0.741, 8.319], [1.21, 9.049, 7.983], [5.143, 7.518, 6.011], [9.977, 2.309, 6.318], [2.622, 8.557, 14.628], [9.872, 10.114, 12.466], [8.525, 3.721, 12.975], [9.336, 6.486, 6.034], [7.905, 10.429, 8.338], [3.86, 0.681, 10.588], [2.366, 6.455, 7.228], [0.948, 1.643, 5.984], [6.836, 7.483, 10.341], [6.227, 1.115, 9.828], [7.331, 5.355, 7.098], [0.494, 7.665, 12.383], [8.602, 1.874, 5.51], [3.974, 3.86, 10.186], [1.222, 7.476, 7.773], [6.362, 3.542, 5.449], [3.753, 7.246, 6.874], [2.174, 0.802, 6.664], [5.494, 6.746, 10.845], [5.979, 4.816, 6.379], [10.334, 9.829, 8.258], [5.356, 10.391, 7.548], [4.13, 4.898, 8.976], [1.809, 9.721, 6.635], [0.388, 4.878, 12.757], [4.65, 3.985, 11.695], [3.577, 0.885, 5.843], [9.365, 0.935, 10.261], [5.615, 5.316, 11.674], [9.607, 8.472, 12.079], [8.545, 7.534, 8.229], [7.515, 6.059, 20.736], [0.55, 2.33, 16.903], [2.263, 7.178, 21.033], [2.274, 7.377, 18.898], [3.652, 3.907, 12.926], [9.265, 1.927, 21.034], [0.188, 10.362, 17.587], [7.513, 8.585, 20.544], [10.435, 9.464, 14.853], [4.013, 4.595, 22.133], [4.005, 3.338, 20.55], [5.764, 8.551, 22.496], [2.263, 1.93, 21.034], [5.726, 7.333, 18.989], [5.766, 7.177, 21.028], [4.013, 9.844, 22.131], [2.266, 5.744, 22.563], [9.07, 1.312, 14.973], [2.577, 6.209, 12.688], [0.51, 8.585, 20.547], [7.359, 8.562, 18.421], [2.1, 0.977, 17.219], [4.081, 3.418, 18.474], [5.767, 5.743, 22.557], [0.512, 3.336, 20.552], [2.53, 4.618, 18.141], [5.759, 0.771, 17.181], [5.765, 1.927, 21.033], [9.264, 3.3, 22.505], [2.261, 8.552, 22.502], [5.764, 0.491, 22.56], [2.265, 0.493, 22.561], [4.013, 0.812, 20.741], [7.513, 3.335, 20.549], [5.816, 2.167, 18.905], [9.041, 5.996, 17.098], [7.475, 3.555, 18.354], [0.511, 3.669, 18.399], [4.072, 8.607, 18.349], [4.184, 6.933, 17.137], [9.292, 7.072, 15.446], [0.514, 9.84, 22.132], [7.514, 9.84, 22.13], [9.265, 0.49, 22.561], [7.619, 9.823, 14.179], [0.953, 7.775, 16.649], [4.386, 9.775, 16.649], [9.246, 1.087, 16.958], [9.29, 7.667, 18.688], [7.515, 0.81, 20.743], [2.295, 6.146, 16.782], [4.006, 7.518, 13.534], [9.263, 8.548, 22.499], [0.738, 8.662, 18.449], [0.403, 5.208, 17.062], [7.516, 4.593, 22.13], [4.011, 1.952, 17.085], [9.263, 5.742, 22.559], [4.975, 9.358, 14.228], [0.515, 4.592, 22.136], [2.209, 2.246, 18.943], [5.763, 3.303, 22.501], [2.445, 9.892, 18.464], [0.515, 0.809, 20.742], [0.516, 6.057, 20.743], [2.263, 3.302, 22.506], [9.266, 7.176, 21.03], [4.005, 8.587, 20.547], [9.223, 2.181, 18.791], [4.013, 6.061, 20.742], [8.427, 7.729, 12.807], [9.106, 4.732, 18.779], [1.493, 9.636, 14.799], [2.352, 0.298, 15.37], [7.298, 7.622, 14.594], [5.441, 6.575, 14.331], [5.96, 0.241, 12.307], [10.405, 8.081, 15.498], [7.565, 2.94, 14.705], [5.674, 4.715, 18.093], [5.62, 6.33, 17.676], [9.222, 10.375, 14.22], [2.699, 5.374, 15.103], [5.746, 9.869, 18.686], [3.641, 9.695, 15.238], [7.828, 10.071, 17.201], [2.846, 4.922, 13.66], [7.995, 4.455, 16.406], [7.372, 2.108, 16.925]]}, "notes_on_the_results": {"known_limit": "Where our DFT code holds a lanthanide's 4f shell in the core, it uses pslibrary's PAW files with an added f projector. That projector was set by agreement with VASP, so a repeat in VASP isn't wholly independent. "}, "run_times": ["melt and quench of 2 cells with the learned potential PET-MAD, 64 runs (161 atoms): 2,638 to 6,477 s each on 4 vCPUs (AMD EPYC, Intel Xeon).", "r²SCAN relaxation in our DFT code, 128 runs (161 atoms): 132 to 972 s each on 16 vCPUs (AMD EPYC, Intel Xeon).", "HSE06 single point in our DFT code, 4 runs (161 atoms): 801 to 875 s each on 16 vCPUs (AMD EPYC, Intel Xeon)."]}